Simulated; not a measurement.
{"formula": "Ge3SeS2", "space_group": "P2_1/m", "property": "point defect", "of": {"defect": "F on Se's site"}, "method": {"name": "DD-RSH-CAM supercell at one k-point, with the atoms held where r²SCAN+rVV10 left them after a search in PBEsol, and corrected for its size", "program": "VASP 6.6.1, with our DFT code for the band gap and the permittivities, and pydefect 0.10.1 for the correction", "known_error": "Seventeen donors' levels were 0.19 eV from measured ones on average, but the six deeper than 0.1 eV were 0.4 off and the worst 1.7."}, "notes": ["Charges from +1 to −1 were calculated, in a supercell of 72 atoms whose images lie 11.6 Å apart. There, at one mean-value k-point, away from Γ, VASP relaxed eleven defect structures with PBEsol, and then, with r²SCAN+rVV10, the best at each charge that the defect held. A relaxation stops, often at its first step in the second functional, once it is predicted to gain under 4 meV more in the first or 8 meV in the second, and that gain is counted. One that runs out of steps may have up to 50 meV left. The size correction (after Kumagai and Oba) uses a static permittivity of 18 to 32 by axis.", "Only the nearest neighbours are listed, so longer bonds may be left out."], "caution": "The crystal's structure or ground state is in some doubt; see the notes after the results.", "structure": {"cell": {"a": 5.785, "b": 3.664, "c": 12.435, "beta": 98.87}, "sites": [["Ge", "2e", 0.1215, 0.25, 0.1519], ["Ge", "2e", 0.255, 0.25, 0.4931], ["Ge", "2e", 0.3393, 0.25, 0.8312], ["Se", "2e", 0.5227, 0.25, 0.2841], ["S", "2e", 0.7333, 0.25, 0.9491], ["S", "2e", 0.9478, 0.25, 0.6117]], "relaxed_in": "r²SCAN+rVV10", "starting_structure": "a calculated one from the Alexandria database"}, "values": {"host_band_gap_eV": 0.85, "stable_charges": [1, -1], "transition_levels": [{"charges": "+1/-1", "above_valence_band_eV": 0.65, "below_conduction_band_eV": 0.2}]}, "ground_state": {"method": "r²SCAN+rVV10", "program": "our DFT code", "energy_above_hull_meV_per_atom": 64, "magnetic_order": "none"}, "notes_on_the_results": {"notes": ["VASP then ran DD-RSH-CAM on two of the defect's structures and on the perfect cell, with the atoms held. Those are the states that were stable in r²SCAN or might become so, and the hybrid hasn't tested any other charge. The valence-band top is the perfect cell's highest level, moved by r²SCAN's step from its k-point to the true top, and the gap of 0.8 eV is DD-RSH-CAM's by our DFT code. DD-RSH-CAM's share of exact exchange falls from 100% at short range to 8% at long range, which is the inverse of the crystal's electronic permittivity, and is half way between at 0.4 Å.", "As the Fermi level rises through the gap, the defect's charge goes from +1 to −1. (+1/−1) lies 0.65 eV above the valence-band top and 0.20 eV below the conduction-band bottom. It takes more than one electron at once (negative U), and there the charge 0 lies 0.20 eV higher by a hydrogen-like estimate.", "Counting from the valence-band top, the study from r²SCAN+rVV10's energies, in HSE06's gap of 0.9 eV, has (+1/−1) at 0.52 eV. That puts (+1/−1) 0.38 eV below HSE06's conduction-band bottom.", "At a charge of +1, it has 2 Ge at 2.06 Å, where Se had 3 Ge at 2.53 to 2.63 Å (of which 1 Ge is now 3.10 Å away), and lies 0.8 Å off the site. At a charge of −1, it has 1 Ge at 1.92 Å, where Se had 3 Ge at 2.53 to 2.63 Å (of which 3 Ge are now 3.09 to 3.36 Å away), and lies 1.2 Å off the site, and one Ge atom has moved 0.7 Å towards the defect's site.", "The remaining notes are on the crystal's structure and ground state.", "At its size, the gap in r²SCAN+rVV10 is typically 20 to 40% too narrow, by our tests, and can be under half the real one."]}, "run_times": {"this_property": ["Our DFT code, r²SCAN DFPT permittivity and Born charges with their ground state (12 atoms, 100 k-points, further k-points of its own for the field's response): 72 s on 16 vCPUs (AMD EPYC).", "Our DFT code, RPA@r²SCAN dielectric matrix at one q-point with its ground state (12 atoms, 4 k-points, 1,087 empty bands, 150 eV screening cutoff): 25 s on 16 vCPUs (AMD EPYC).", "Our DFT code, DD-RSH-CAM single point (12 atoms, 70 k-points): 2.9 min on 16 vCPUs (Intel Xeon).", "Our DFT code, DD-RSH-CAM's screened stand-in single point with band energies (12 atoms, 70 k-points, bands at 6 k-points): 3.8 min on 16 vCPUs (Intel Xeon).", "Our DFT code, r²SCAN single point, 2 runs (12 atoms): 9 s (40 k-points) and 20 s (144 k-points) on 4 vCPUs (AMD EPYC).", "Our DFT code, r²SCAN single point with band energies (12 atoms, 100 k-points, bands at 148 k-points): 15 s on 16 vCPUs (AMD EPYC).", "Our DFT code, r²SCAN single point with band energies, 2 runs (12 atoms, 100 k-points): 17 s (bands at 22 k-points) and 17 s (bands at 30 k-points) on 4 vCPUs (AMD EPYC).", "Our DFT code, HSE06 single point with band energies (12 atoms, 70 k-points, bands at 6 k-points): 3.4 min on 16 vCPUs (AMD EPYC).", "Our DFT code, r²SCAN single point with band energies (12 atoms, 70 k-points, bands at 4 k-points): 19 s on 4 vCPUs (AMD EPYC).", "Our DFT code, r²SCAN DFPT Γ-point phonons, permittivity and Born charges with their ground state (12 atoms, 100 k-points, further k-points of its own for the field's response): 1.7 min on 16 vCPUs (AMD EPYC).", "pydefect, finite-size charge corrections, 12 runs: 2 to 3 s each on 4 vCPUs (AMD EPYC), summing to 31 s.", "Its runs, timed or not, include those on the perfect crystal, and the semilocal search for the defect's structures."]}}